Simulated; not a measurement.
{"formula": "RhSn", "space_group": "P2_13", "property": "lattice thermal conductivity", "of": {"temperature_K": 600}, "method": {"name": "the phonons' Boltzmann equation with three-phonon, four-phonon and isotope scattering but none by electrons, and wave-like tunnelling between branches, on forces from r²SCAN", "program": "The DFT code, phono3py 4.13 and FourPhonon 1.3, with our own scripts for the force constants", "known_error": "In our test on six metals, against the lattice's part in published calculations that have the electrons' scattering, three came within 15% and three were about 2 to 4 times too high, and four carbides and nitrides that we checked for their high values were 4 to 9 times too high."}, "notes": ["The conductivity is a mean over directions, for the perfect lattice as it is at 0 K, whether or not that survives to this temperature.", "The force constants were fitted to the forces in 108 randomly displaced supercells, without the long-range forces of Born charges, which need a gap.", "In r²SCAN the crystal has no gap, or one of under 0.1 eV. Heat that electrons carry, which is most of a good metal's, is left out, and so is their scattering of phonons. In our test, InAs, InSb and black phosphorus, whose calculated gaps are under 0.1 eV, came within 13% of their measured conductivities. Cu, TiC and θ-TaN came within 15% of the lattice's part in published calculations that have that scattering, but W was 4 times as high. Al was about 2 to 3.5 times as high as published even without it. TiN, HfN, TaC and NbC, which were checked for their high values, were 4 to 9 times as high as published lattice parts.", "The strongest bonds set the cubic forces' share, which says little of a loosely held atom.", "The carriers' medians are weighted by the heat that each mode carries, and that of the free path needn't be the product of the other two. These medians follow whichever modes still carry the heat, so more scattering can raise them.", "Branches are counted from the lowest at each wavevector.", "The phonons' mesh has 1,331 wavevectors, and a listed mode's share of the heat is that of all its equivalent wavevectors together. The modes nearest Γ also stand for the longer waves that the mesh misses, so their shares, and those of the lowest frequencies, depend on the mesh.", "Tunnelling between branches is in the conductivity, and is left out of the shares of the heat and of the medians. Tunnelling isn't calculated again for any figure in grains, with one isotope or without four-phonon scattering.", "The grains' walls are taken to scatter every phonon.", "The heat capacity and the diffusivity too are the vibrations' alone.", "The supercells' electrons are smeared by 0.2 eV, which weakens any anomaly that comes from the Fermi surface.", "Wavevectors q are in the reciprocal axes of the conventional cell.", "The values leave out spin–orbit coupling.", "The remaining notes are on the crystal's structure and ground state.", "A real form can lie above another if it is made at high pressure or temperature. DFT can also misrank two forms, as r²SCAN puts rutile above anatase, and hcp Co above bcc."], "caution": "The crystal's structure or ground state is in some doubt; see the notes after the results.", "values": {"conductivity_W_per_m_K": 1.7, "isotopically_pure_conductivity_W_per_m_K": 1.7, "conductivity_in_100_nm_grains_W_per_m_K": 1.5, "lattice_thermal_diffusivity_mm2_per_s": 0.69, "isochoric_heat_capacity_MJ_per_m3_K": 2.4, "heat_carriers": {"median_free_path_nm": 5.7, "median_speed_km_per_s": 2.1, "median_lifetime_ps": 2.5, "percent_of_heat_capacity_that_carries_half_the_heat": 2.0}, "frequency_below_which_heat_is_carried_cm-1": {"50%": 59, "90%": 145}, "percent_of_heat_by_frequency_cm-1": {"0 to 20": 11, "20 to 40": 21, "40 to 60": 19, "60 to 80": 19, "80 to 100": 9, "100 to 120": 3, "120 to 140": 6, "140 to 160": 8, "over 160": 5}, "percent_of_heat_by_branch": {"1": 21, "2": 28, "3": 24, "4": 4, "5": 1, "6": 0, "7 to 24": 21}, "modes_that_carry_the_most_heat": [{"branch": 3, "at": "q = (1/11, 1/11, 0)", "equivalent_wavevectors": 12, "frequency_cm-1": 39, "speed_km_per_s": 4.5, "lifetime_ps": 9.0, "percent_of_heat": 5.5}, {"branch": 3, "at": "q = (1/11, 0, 0)", "equivalent_wavevectors": 6, "frequency_cm-1": 27, "speed_km_per_s": 4.6, "lifetime_ps": 12, "percent_of_heat": 4.6}, {"branch": 1, "at": "q = (1/11, 0, 0)", "equivalent_wavevectors": 6, "frequency_cm-1": 14, "speed_km_per_s": 2.4, "lifetime_ps": 33, "percent_of_heat": 3.4}, {"branch": 2, "at": "q = (1/11, 0, 0)", "equivalent_wavevectors": 6, "frequency_cm-1": 14, "speed_km_per_s": 2.4, "lifetime_ps": 33, "percent_of_heat": 3.2}, {"branch": 2, "at": "q = (1/11, 1/11, 0)", "equivalent_wavevectors": 12, "frequency_cm-1": 20, "speed_km_per_s": 2.4, "lifetime_ps": 18, "percent_of_heat": 3.0}, {"branch": 3, "at": "q = (2/11, 1/11, 1/11)", "equivalent_wavevectors": 24, "frequency_cm-1": 65, "speed_km_per_s": 4.0, "lifetime_ps": 2.9, "percent_of_heat": 2.1}, {"branch": 3, "at": "q = (1/11, 1/11, 1/11)", "equivalent_wavevectors": 8, "frequency_cm-1": 47, "speed_km_per_s": 4.4, "lifetime_ps": 5.9, "percent_of_heat": 2.1}, {"branch": 1, "at": "q = (1/11, 1/11, 0)", "equivalent_wavevectors": 12, "frequency_cm-1": 19, "speed_km_per_s": 2.3, "lifetime_ps": 10, "percent_of_heat": 1.6}], "heat_capacity_weighted_anharmonic_linewidth_percent_of_frequency": 3.8, "cubic_forces_at_classical_thermal_displacements_percent_of_harmonic": 25, "four_phonon_percent_of_heat_carrying_phonons_scattering": 13, "tunnelling_percent_of_conductivity": 14}, "structure": {"cell": {"a": 5.154}, "sites": [["Rh", "4a", 0.1054, 0.1054, 0.1054], ["Sn", "4a", 0.4101, 0.4101, 0.4101]], "relaxed_in": "r²SCAN", "starting_structure": "a measured one from the Crystallography Open Database"}, "ground_state": {"method": "r²SCAN", "program": "dft", "energy_above_hull_meV_per_atom": 27, "magnetic_order": "none"}, "notes_on_the_results": {"notes": ["The conductivity would be 15% higher without four-phonon scattering, and unchanged in the relaxation-time approximation.", "Our own correction for the longest sound waves, which phono3py's mesh samples poorly, gives 8% of the conductivity.", "A separate calculation of its harmonic spectrum, by frozen waves, found no imaginary mode at its own wavevectors.", "The remaining notes are on the crystal's structure and ground state.", "The crystal lies 27 meV per atom above another structure of this formula, one built by analogy with a form of RhGe, in space group Pnma."]}, "run_times": {"this_property": ["Drawing of randomly displaced supercells: 1 s on 4 vCPUs (AMD EPYC).", "r²SCAN single point, 112 runs: from 12 s (24 atoms, 48 k-points) to 58 s (40 atoms, 60 k-points) on 16 vCPUs (AMD EPYC), summing to 52 min.", "phono3py and FourPhonon, phonon Boltzmann transport with three-phonon scattering and randomly sampled four-phonon processes, after a fit of force constants to given forces (8 atoms, 1,331 three-phonon q-points): 71 s on 16 vCPUs (AMD EPYC).", "Together these used 14 vCPU-hours."]}}